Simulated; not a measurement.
{"formula": "OsO4", "space_group": "C2/c", "property": "relaxed structure and ground state", "method": {"name": "PBE+D3", "program": "dft", "in_general": "The crystal is relaxed with density functional theory in a plane-wave PAW code, using PBE+D3, with spin. That is PBE, a GGA functional, with the D3(BJ) correction for dispersion forces. DFT starts from a learned potential's guess (PET-MAD or PET-OMat) where that lies near the starting structure, and from the starting structure too where the guess goes far. A few collinear magnetic orders are tried wherever a moment survives, and the relaxation keeps the starting symmetry unless such an order lowers it. All this is at 0 K, for perfectly ordered crystals, without zero-point energy, spin–orbit coupling or a Hubbard U.", "caveats": ["An early structure has it in C2. This is the later one, in C2/c."]}, "values": {"volume_Å3_per_atom": 16.74, "density_g_per_cm3": 5.05, "formation_energy_eV_per_atom": -1.022, "band_gap_eV": 3.39, "least_direct_gap_eV": 3.44, "magnetic_order": "none"}, "structure": {"cell": {"a": 9.47, "b": 4.55, "c": 8.682, "beta": 116.52}, "sites": [["Os", "4e", 0, 0.2427, 0.25], ["O", "8f", 0.1153, 0.0249, 0.4209], ["O", "8f", 0.1174, 0.4603, 0.1945]], "relaxed_in": "PBE+D3", "starting_structure": "a calculated one from the Materials Project", "before_relaxation": {"space_group": "C2/c", "cell": {"a": 9.322, "b": 4.436, "c": 8.466, "beta": 116.43}, "sites": [["Os", "4e", 0, 0.2467, 0.25], ["O", "8f", 0.1172, 0.0232, 0.4252], ["O", "8f", 0.1192, 0.47, 0.1927]]}}, "notes_on_the_results": {"notes": ["Relaxed OsO₄: space group C2/c, 10 atoms in the primitive cell, 16.74 Å³ per atom, 5.05 g/cm³", "Neighbours: Os has 4 O at 1.71 Å [OsO₄ tetrahedron]. O1 has 1 Os at 1.71 Å. O2 has 1 Os at 1.71 Å.", "The strongest bonds, judged by their lengths, form separate OsO₄ groups, and the shortest contact between those is O–O at 3.06 Å.", "Formation energy: −1.022 eV per atom, from hcp Os (space group P6_3/mmc) and O₂ molecules.", "Magnetism: no moments survive from a start with parallel spins.", "Band gap (PBE+D3): 3.39 eV, indirect, from the zone-boundary point k = (0.5, 0.5, −0.5) to the zone-boundary point k = (1, 0, 0). The least direct gap is 3.44 eV, at the zone-boundary point k = (1, 0, 0). Here k is in the reciprocal axes of the conventional cell."]}, "run_times": {"this_calculation": ["PBE+D3 single point (10 atoms, 64 k-points, spin-polarised): 6 s on 4 vCPUs (Intel Xeon).", "PBE+D3 relaxation (10 atoms, 64 k-points, 8 steps): 10 s on 4 vCPUs (Intel Xeon).", "PBE+D3 relaxation (10 atoms, 240 k-points, 2 steps): 6 s on 16 vCPUs (Intel Xeon).", "PBE+D3 single point with band energies, 3 runs (10 atoms, 64 k-points): from 4 s (bands at 17 k-points) to 11 s (bands at 141 k-points) on 4 vCPUs (Intel Xeon), summing to 22 s.", "s-dftd3, D3 dispersion energies at several volumes (10 atoms): 1 s on 4 vCPUs (AMD EPYC).", "Together these used 4.2 vCPU-minutes."]}}